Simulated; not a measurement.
{"formula": "Cu3(SeO3)2I2", "space_group": "C2/m", "property": "magnetic ordering temperature, exchange couplings and magnons", "method": {"name": "r²SCAN+U+rVV10 (U = 3 eV on Cu) fit to collinear orders' energies, with a classical Monte Carlo", "program": "The DFT code and UppASD 6.0.2", "known_error": "Our tests had too few crystals with such spins to give its error."}, "notes": ["These values belong to the calculated collinear order, which may well not be the real one, and another order would have others.", "The couplings are from the energies of collinear orders, with the relaxed crystal held. 21 runs were made, in cells of up to 26 atoms. The k-meshes have 40 to 96 points.", "Without a U, this fit gave KCuF₃ five times its measured temperature, so with spins on Cu its temperatures may be far too high.", "The Curie–Weiss temperature is much rougher than an ordering temperature, and can have the wrong sign where couplings compete.", "A coupling's neighbours are the number of such pairs that an atom of its first site has, on average.", "With the same couplings, quantum spins S would have mean-field and Curie–Weiss temperatures (S + 1)/S times as large as these classical ones.", "With a U the couplings and magnons may still be too strong. Classical spins order too low, which can hide that in the temperature.", "An element's sites are numbered as they come in the structure.", "The values leave out spin–orbit coupling.", "The remaining notes are on the crystal's structure and ground state.", "In our tests on ten oxides and oxychlorides of divalent Cu, the gap in r²SCAN with a U missed measured ones by 0.4 eV on average, and was from 1.0 too narrow to 0.4 too wide.", "With spin–orbit coupling a gap in r²SCAN+U+rVV10 is usually too narrow, so it needn't be nearer the real one than the gap without.", "r²SCAN+U+rVV10 can choose the wrong magnetic order, or give one to a crystal that really has none."], "caution": "Some of these results are doubtful; see the notes after them.", "values": {"neel_temperature_K": null, "mean_field_temperature_K": null, "curie_weiss_temperature_K": -356, "model_keeps_the_order": null, "magnon_bandwidth_meV": null, "mean_spins_with_what_they_induce_μB": {"Cu1": 1.0, "Cu2": 1.0}, "chief_couplings": [{"pair": "Cu2–Cu2", "distance_Å": 3.31, "neighbours": 1, "spins": "parallel", "J_meV": -2.4}, {"pair": "Cu2–Cu2", "distance_Å": 4.33, "neighbours": 2, "spins": "opposed", "J_meV": -1.7}, {"pair": "Cu2–Cu2", "distance_Å": 6.21, "neighbours": 2, "spins": "parallel", "J_meV": -6.5}, {"pair": "Cu2–Cu2", "distance_Å": 6.92, "neighbours": 1, "spins": "parallel", "J_meV": -3.6}, {"pair": "Cu1–Cu2", "distance_Å": 3.52, "neighbours": 4, "spins": "opposed", "J_meV": -28.1}, {"pair": "Cu1–Cu1", "distance_Å": 6.21, "neighbours": 2, "spins": "parallel", "J_meV": -3.6}]}, "structure": {"cell": {"a": 9.005, "b": 6.214, "c": 8.879, "beta": 103.9}, "sites": [["Cu", "2a", 0, 0, 0], ["Cu", "4i", 0.3942, 0, 0.1285], ["Se", "4i", 0.1845, 0, 0.7823], ["I", "4i", 0.2704, 0, 0.3604], ["O", "4i", 0.3648, 0, 0.8893], ["O", "8j", 0.0988, 0.1911, 0.8817]], "relaxed_in": "r²SCAN+U+rVV10 (U = 3 eV on Cu)", "starting_structure": "a calculated one, made by putting other elements into a structure from the Materials Project or the Crystallography Open Database and relaxing it with the learned potential PET-OMat"}, "ground_state": {"method": "r²SCAN+U+rVV10", "program": "dft", "energy_above_hull_meV_per_atom": 38, "magnetic_order": "antiferromagnetic"}, "notes_on_the_results": {"notes": ["They are fitted to E = −Σ J e·e over pairs of unit vectors, so a positive J favours parallel spins. There are 11 couplings, out to 6.9 Å, which take in those of longer bonds. Of the couplings, 5 are too small to tell from none, and taken as none. The fit misses the energies by 0.77 meV per spin, where those energies span 77 meV per spin.", "All of one atom's couplings add up to: Cu1 +105, Cu2 +40.5 meV. In such a sum each counts as positive where it favours this order. In the model, parallel spins lie 77 meV per spin above this order, with the structure held.", "Cooled in UppASD, the model ends in a spiral or canted state, 1.4 meV per spin below this order. That gain is 4.4% of the cooled state's energy. In that state the Cu2–Cu2 pairs at 4.33 Å that are opposed in this order have a mean cosine of −0.28, and the Cu2–Cu2 pairs at 6.92 Å that are parallel in this order have a mean cosine of −0.87. The gain is under twice what the fit misses its own energies by, so it doesn't show which state is really lower.", "In a classical Monte Carlo (UppASD) the cooled state orders at 45 K, against 271 K in mean field. Since that state isn't the collinear order that was calculated, neither of its temperatures is given as a value. In one direction its order has next to no stiffness, since its layers or chains are hardly coupled or since couplings cancel, and a lone layer or chain of such spins never quite orders. So the Monte Carlo's figure is only an estimate: the temperature at which the order spreads across the finite sample that was simulated, or across one of its layers. Whether and where the real crystal orders would depend on its anisotropy and on quantum fluctuations, which are left out.", "The remaining notes are on the crystal's structure and ground state.", "The ground state's band edges weren't searched for again with spin–orbit coupling, so its gap with that may be too wide."]}, "run_times": {"this_property": ["r²SCAN+U+rVV10 single point, 21 runs (spin-polarised): from 9 s (13 atoms, 96 k-points) to 82 s (26 atoms, 48 k-points) on 16 vCPUs, summing to 13 min.", "UppASD, classical Heisenberg Monte Carlo temperature scan with the model's ground state (6 spins and 22 couplings per cell, supercells of some thousands of spins): 76 s on 16 vCPUs (Intel Xeon).", "Together these used 3.9 vCPU-hours."]}}